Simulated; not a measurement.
{"formula": "VB2O4", "space_group": "C2/c", "property": "surface energy and band edges", "of": {"face": "(1 0 0)", "termination": "B, with O at 0.35 Å beneath it as cut"}, "method": {"name": "r²SCAN+U (U = 1 eV on V) on a slab, with HSE06 for the band edges that are marked so", "program": "dft", "known_error": "Magnets with a gap are untested, and on ten faces of other crystals ionisation energies were on average 0.8 eV too low in r²SCAN and 0.4 eV off in HSE06, and up to 1.7 and 1.1 too low. No slab in those tests had a U."}, "notes": ["The slab was started in the crystal's magnetic order, and no other was tried at the face.", "The band edges are the crystal's own, and leave out the face's states in the gap.", "The moments are sizes, for each element's outermost atoms, however deep those lie. Each is within a sphere whose radius is about 0.4 of its atom's shortest bond, so a change in that bond at the face changes the value by that alone.", "The cut breaks 16.2 B–O (1.53 Å) bonds per nm², for the two new faces together.", "With a U, the d or f electrons at a face may have several states, and no other was sought.", "The slab is bare and stoichiometric. A learned potential (PET-OMat) chose its cut and starting positions, from which r²SCAN+U relaxed it, with its middle held. A reconstruction may have been missed.", "The remaining notes are on the crystal's structure and ground state.", "In our tests on oxides, the gap in r²SCAN with a U missed measured ones by 0.5 eV on average, and was about as often too wide as too narrow.", "r²SCAN+U can choose the wrong magnetic order, or give one to a crystal that really has none."], "structure": {"cell": {"a": 9.576, "b": 5.574, "c": 4.443, "beta": 108.67}, "sites": [["V", "4e", 0, 0.1413, 0.25], ["B", "8f", 0.1864, 0.3928, 0.8752], ["O", "8f", 0.1389, 0.4128, 0.5334], ["O", "8f", 0.1481, 0.1508, 0.9797]], "relaxed_in": "r²SCAN+U (U = 1 eV on V)", "starting_structure": "a calculated one from the Open Quantum Materials Database", "slab": {"atoms": 84, "thickness_A": 27.2, "surface_cell": {"a": 4.44, "b": 5.57, "gamma": 90.0}}}, "values": {"surface_energy_J_per_m2": 0.52, "ionisation_energy_eV": 4.74, "electron_affinity_eV": 1.08, "ionisation_energy_hse06_eV": 5.36, "electron_affinity_hse06_eV": 0.5, "gap_at_face_eV": 3.34, "filled_surface_states_above_valence_top_eV": 0.31, "tensile_surface_stress_averaged_over_directions_N_per_m": 0.7, "outer_atoms_move_out_from_slab_middle_A": {"B": -0.3}, "moment_within_spheres_of_topmost_atoms_μB": {"V": 2.11}, "their_moment_within_spheres_in_the_crystal_μB": {"V": 2.18}}, "ground_state": {"method": "r²SCAN+U", "program": "dft", "energy_above_hull_meV_per_atom": 0, "magnetic_order": "antiferromagnetic"}, "run_times": {"this_property": ["The learned potential PET-OMat, first guess at the structure, which DFT may not use (28 atoms): 15 s on 4 vCPUs (AMD EPYC).", "The learned potential PET-OMat, screening and relaxations of candidate slabs, 4 runs: from 79 s (at most 96 atoms, 1 face) to 6.0 min (at most 200 atoms, 6 faces) on 16 vCPUs, summing to 15 min.", "r²SCAN+U relaxation in a fixed cell, 6 runs (spin-polarised, cell with vacuum): from 35 s (84 atoms, 12 k-points, 2 steps) to 1.8 min (140 atoms, 8 k-points, 3 steps) on 16 vCPUs (AMD EPYC), summing to 5.9 min.", "r²SCAN+U single point, 12 runs (spin-polarised): from 8 s (28 atoms, 75 k-points) to 1.7 min (140 atoms, 10 k-points, cell with vacuum) on 16 vCPUs (AMD EPYC), summing to 6.8 min.", "r²SCAN+U single point with band energies, 3 runs (spin-polarised, cell with vacuum): from 99 s (84 atoms, 15 k-points, bands at 26 k-points) to 4.1 min (140 atoms, 10 k-points, bands at 26 k-points) on 16 vCPUs (AMD EPYC), summing to 7.9 min.", "r²SCAN+U single point with band energies, 2 runs (28 atoms, bands at 1 k-point, spin-polarised): 16 s (30 k-points) and 17 s (36 k-points) on 4 vCPUs (AMD EPYC).", "HSE06 single point with band energies (28 atoms, 30 k-points, bands at 5 k-points, spin-polarised): 33 s on 16 vCPUs (AMD EPYC).", "HSE06 single point, 3 runs (spin-polarised, cell with vacuum): from 97 s (56 atoms, 9 k-points) to 5.2 min (84 atoms, 6 k-points) on 16 vCPUs (AMD EPYC), summing to 8.8 min.", "Together these used 12 vCPU-hours.", "These runs were for 3 cuts of its faces together."]}}